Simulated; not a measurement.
{"formula": "BaFeF4", "space_group": "Cmc2_1", "property": "surface energy and band edges", "of": {"face": "(1 0 0)", "termination": "half a plane of BaFeF4, with BaFeF4 at 2.15 Å beneath it as cut"}, "method": {"name": "r²SCAN+U (U = 2.5 eV on Fe) on a slab", "program": "dft", "known_error": "Magnets with a gap are untested, and on ten faces of other crystals ionisation energies were on average 0.8 eV too low in r²SCAN and 0.4 eV off in HSE06, and up to 1.7 and 1.1 too low. No slab in those tests had a U."}, "notes": ["The slab was started in the crystal's magnetic order, and no other was tried at the face.", "The band edges are the crystal's own, and leave out the face's states in the gap.", "The moments are sizes, for each element's outermost atoms, however deep those lie. Each is within a sphere whose radius is about 0.4 of its atom's shortest bond, so a change in that bond at the face changes the value by that alone.", "The cut leaves half of one plane on each side, and a face that ends in a whole plane can have very different values.", "The cut breaks 14.1 Ba–F (2.64 to 2.86 Å) and 4.7 Fe–F (2.15 Å) bonds per nm², besides 2.3 Ba–F (3.50 Å) contacts, for the two new faces together.", "The slab is bare and stoichiometric. A learned potential (PET-OMat) chose its cut and starting positions, from which r²SCAN+U relaxed it, with its middle held. A reconstruction may have been missed.", "The remaining notes are on the crystal's structure and ground state.", "In our tests on five chlorides and bromides, the gap in r²SCAN with a U was up to 1.5 eV too narrow. We have tested no fluoride, whose gap may be several eV too narrow.", "r²SCAN+U can choose the wrong magnetic order, or give one to a crystal that really has none."], "caution": "Some of these results are doubtful; see the notes after them.", "values": {"surface_energy_J_per_m2": 0.6, "ionisation_energy_eV": 3.89, "electron_affinity_eV": 0.54, "gap_at_face_eV": 2.89, "filled_surface_states_above_valence_top_eV": 0.13, "empty_surface_states_below_conduction_bottom_eV": 0.33, "tensile_surface_stress_averaged_over_directions_N_per_m": 0.5, "outer_atoms_move_out_from_slab_middle_A": {"F": {"least": -0.27, "greatest": 0.12}, "Fe": -0.16, "Ba": -0.11}, "moment_within_spheres_of_topmost_atoms_μB": {"Fe": 3.36}, "their_moment_within_spheres_in_the_crystal_μB": {"Fe": 3.42}}, "structure": {"cell": {"a": 4.292, "b": 14.912, "c": 5.719}, "sites": [["Ba", "4a", 0, 0.151, 0], ["Fe", "4a", 0, 0.4124, 0.0349], ["F", "4a", 0, 0.0829, 0.5388], ["F", "4a", 0, 0.3021, 0.2385], ["F", "4a", 0, 0.3248, 0.7626], ["F", "4a", 0, 0.4677, 0.3866]], "relaxed_in": "r²SCAN+U (U = 2.5 eV on Fe)", "starting_structure": "a measured one from the Crystallography Open Database", "slab": {"atoms": 192, "thickness_A": 17.2, "surface_cell": {"a": 5.72, "b": 29.82, "gamma": 90.0}}}, "ground_state": {"method": "r²SCAN+U", "program": "dft", "energy_above_hull_meV_per_atom": 0, "magnetic_order": "antiferromagnetic"}, "notes_on_the_results": {"notes": ["The lowest of the face's empty states lies only 0.87 eV under the vacuum level, and so may reach well outside the face.", "A calculation of the band edges in HSE06 failed.", "In the slab's middle, the orbitals that have a U started from the crystal's own filling. Near its faces they went on from a thinner slab's, which had started from that too. The free atoms were slightly shaken. Some or all of the outer Fe ions ended in another filling than the crystal's. The outer ions' other fillings weren't searched, and one may lie lower.", "Another cut of this face gives 0.57 J/m²."]}, "run_times": {"this_property": ["The learned potential PET-OMat, first guess at the structure, which DFT may not use (24 atoms): 10 s on 4 vCPUs (AMD EPYC).", "The learned potential PET-OMat, screening and relaxations of candidate slabs, 6 runs: from 10 s (at most 96 atoms) to 5.4 min (at most 96 atoms, 11 faces) on 16 vCPUs, summing to 13 min.", "r²SCAN+U relaxation in a fixed cell, 9 runs (spin-polarised): from 42 s (24 atoms, 36 k-points, 5 steps) to 10 min (120 atoms, 3 k-points, cell with vacuum, 9 steps) on 16 vCPUs (AMD EPYC), summing to 35 min.", "r²SCAN+U relaxation in a fixed cell (192 atoms, 3 k-points, spin-polarised, cell with vacuum, 6 steps): 7.4 min on 32 vCPUs (AMD EPYC).", "r²SCAN+U single point, 16 runs (spin-polarised): from 19 s (24 atoms, 36 k-points) to 11 min (120 atoms, 9 k-points, cell with vacuum) on 16 vCPUs (AMD EPYC), summing to 38 min.", "r²SCAN+U single point (120 atoms, 42 k-points, spin-polarised, cell with vacuum): 30 min on 32 vCPUs (Intel Xeon).", "r²SCAN+U single point with band energies, 3 runs (spin-polarised, cell with vacuum): from 4.5 min (72 atoms, 12 k-points, bands at 29 k-points) to 21 min (192 atoms, 4 k-points, bands at 14 k-points) on 16 vCPUs (AMD EPYC), summing to 31 min.", "r²SCAN+U single point with band energies, 2 runs (24 atoms, bands at 1 k-point, spin-polarised): 36 s (18 k-points) and 49 s (24 k-points) on 4 vCPUs (AMD EPYC).", "HSE06 single point with band energies (24 atoms, 18 k-points, bands at 1 k-point, spin-polarised): 2.8 min on 16 vCPUs (AMD EPYC).", "HSE06 single point, 2 runs (48 atoms, 6 k-points, spin-polarised, cell with vacuum): 68 to 93 min each on 16 vCPUs (AMD EPYC).", "r²SCAN+U relaxation in a fixed cell, with its SCF unconverged, 2 runs (192 atoms, 3 k-points, spin-polarised, cell with vacuum): 98 min to 2.1 h each on 32 vCPUs (AMD EPYC).", "r²SCAN+U relaxation in a fixed cell, out of memory (192 atoms, 3 k-points, spin-polarised, cell with vacuum): 25 s on 32 vCPUs (AMD EPYC).", "HSE06 single point, with its SCF unconverged, 2 runs (120 atoms, 3 k-points, spin-polarised, cell with vacuum): 62 min to 2.4 h each on 32 vCPUs (Intel Xeon).", "Together these used 323 vCPU-hours.", "These runs were for 5 cuts of its faces together."]}}